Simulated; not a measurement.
{"formula": "Hg4CdAs2I4", "space_group": "P2_1", "property": "relaxed structure and formation energy", "method": {"name": "r²SCAN+rVV10", "program": "dft"}, "notes": ["The values with spin–orbit coupling rest on a further run, with no atom moved. All the others leave it out.", "The hull is built from a list of measured and predicted phases of these elements, in the same method. Most of those were relaxed by a learned potential and then loosely by DFT, which in a few left the potential's cell as it was.", "A label such as Hg1 counts that element's sites, in the structure's order.", "Our list of phases has no other structure of this formula, so none was compared.", "With spin–orbit coupling a gap in r²SCAN+rVV10 is usually too narrow, so it needn't be nearer the real one than the gap without."], "caution": "Some of these results are doubtful; see the notes after them.", "structure": {"cell": {"a": 7.933, "b": 12.98, "c": 8.115, "beta": 115.77}, "sites": [["Hg", "2a", 0.016, 0, 0.4411], ["Hg", "2a", 0.0357, 0.9616, 0.947], ["Hg", "2a", 0.1764, 0.2341, 0.8294], ["Hg", "2a", 0.4667, 0.4938, 0.0744], ["Cd", "2a", 0.4942, 0.7773, 0.4995], ["As", "2a", 0.1479, 0.4234, 0.8739], ["As", "2a", 0.1953, 0.0452, 0.7739], ["I", "2a", 0.1857, 0.1808, 0.2413], ["I", "2a", 0.1994, 0.7552, 0.5947], ["I", "2a", 0.3651, 0.752, 0.1238], ["I", "2a", 0.3795, 0.4846, 0.4457]], "relaxed_in": "r²SCAN+rVV10", "before_relaxation": {"source": "a calculated one from the Materials Project", "space_group": "P2_1", "cell": {"a": 8.223, "b": 13.428, "c": 8.315, "beta": 117.14}, "sites": [["Hg", "2a", 0.0133, 0, 0.446], ["Hg", "2a", 0.0253, 0.9665, 0.9477], ["Hg", "2a", 0.1738, 0.2356, 0.8322], ["Hg", "2a", 0.4726, 0.4947, 0.0741], ["Cd", "2a", 0.4994, 0.7807, 0.502], ["As", "2a", 0.1513, 0.4243, 0.8733], ["As", "2a", 0.1898, 0.0476, 0.7823], ["I", "2a", 0.176, 0.1875, 0.2439], ["I", "2a", 0.2084, 0.7576, 0.5884], ["I", "2a", 0.3804, 0.7531, 0.1301], ["I", "2a", 0.386, 0.4852, 0.4354]]}}, "values": {"formation_energy_eV_per_atom": -0.323, "energy_above_hull_meV_per_atom": 0, "cohesive_energy_eV_per_atom": 1.8, "band_gap_eV": 1.09, "gap_is_direct": true, "least_direct_gap_eV": 1.09, "density_g_per_cm3": 6.94, "volume_Å3_per_atom": 34.2, "magnetic_order": "none", "formation_energy_with_spin_orbit_eV_per_atom": -0.323, "band_gap_with_spin_orbit_eV": 0.97, "least_direct_gap_with_spin_orbit_eV": 0.97, "dimensions_of_bonding": 3, "is_polar": true, "nearest_neighbours_Å": {"Hg–As": 2.51, "Cd–I": 2.78}, "neighbours": {"Hg1 and Hg4": "2 As at 2.51 Å (168 to 170° apart) and 2 I at 3.37 to 3.51 Å [HgAs₂I₂, with angles of 78 to 170°; more I from 3.64 Å]", "Hg2 and Hg3": "2 As at 2.51 Å (166 to 178° apart) and 3 I at 3.38 to 3.61 Å [more I from 4.05 Å]", "Cd": "4 I (2 at 2.78, 1 at 2.79 and 1 at 2.84 Å) [CdI₄ tetrahedron, angles 99 to 124°]", "As1 and As2": "4 Hg at 2.51 Å", "I1 and I3": "1 Cd at 2.78 to 2.79 Å and 3 Hg at 3.38 to 3.61 Å", "I2 and I4": "1 Cd at 2.78 to 2.84 Å and 2 Hg at 3.37 to 3.49 Å"}, "shortest_distances_of_other_pairs_Å": {"Hg–Hg": 3.93}, "lowest_mixture_of_other_formulas": [{"formula": "Hg4As2I3", "space_group": "Pa-3", "share_of_atoms": 0.468, "formation_energy_eV_per_atom": -0.224, "structure_is_from": "the Materials Project"}, {"formula": "CdI2", "space_group": "P6_3mc", "share_of_atoms": 0.273, "formation_energy_eV_per_atom": -0.71, "structure_is_from": "the Materials Project"}, {"formula": "Hg2As3I", "space_group": "Pbcn", "share_of_atoms": 0.156, "formation_energy_eV_per_atom": -0.134, "structure_is_by_analogy": true}, {"formula": "Hg", "share_of_atoms": 0.104}], "energy_above_that_mixture_meV_per_atom": -4}, "notes_on_the_results": {"notes": ["DFT reaches this structure both by itself and after a learned potential has taken the relaxation's first steps. No distortion of lower symmetry was looked for, except any that an order of spins or orbitals brings, so the crystal may be unstable against one.", "Through their 2 As and 2 I, Hg1 and Hg4 each share edges with 2 Hg, and corners with 5 Hg (Hg–As/I–Hg 108 to 147°) and 2 Cd. Through their 2 As and 3 I, Hg2 and Hg3 each share edges with 3 Hg, and corners with 5 Hg (Hg–As/I–Hg 108 to 147°) and 3 Cd. Through its 4 I, Cd shares corners with 10 Hg.", "The formation energy is relative to solid Hg, hcp Cd, grey As and solid I₂.", "No moments survive from a start with parallel spins.", "The band gap is direct, at Γ.", "Its band edges weren't searched for again with spin–orbit coupling, so its gap with that may be too wide.", "At its size, the gap in r²SCAN+rVV10 is typically 20 to 40% too narrow, by our tests, and can be under half the real one."], "on_the_method": {"known_error": "On compounds with a large volume per atom in our tests, it missed measured formation enthalpies by 0.06 eV per atom and volumes by 1.7% on average. Its competing phases and elements may have used any of our builds. Put on one zero, their energies agreed within 0.13 meV per atom in nine of ten, but about one magnetic run in fifty ended in another state."}}, "run_times": {"relaxation_and_ground_state": ["The learned potential PET-MAD, first guess at the structure, which DFT may not use (22 atoms): 15 s on 4 vCPUs (AMD EPYC).", "r²SCAN+rVV10 single point, 3 runs (22 atoms): from 44 s (12 k-points) to 58 s (20 k-points, spin-polarised) on 4 vCPUs, summing to 2.5 min.", "r²SCAN+rVV10 relaxation, 3 runs (22 atoms): from 2.2 min (20 k-points, 4 steps) to 2.8 min (32 k-points, 8 steps) on 4 vCPUs, summing to 7.2 min.", "r²SCAN+rVV10 relaxation (22 atoms, 48 k-points, 2 steps): 4 s on one H100 GPU.", "r²SCAN+rVV10 single point with band energies, 2 runs (22 atoms, 20 k-points): 36 s (bands at 5 k-points) and 4.6 min (bands at 68 k-points) on 4 vCPUs.", "r²SCAN+rVV10+SOC single point with band energies (22 atoms, 12 k-points, bands at 13 k-points): 75 s on 16 vCPUs (Intel Xeon 6975P-C).", "Together these used 81 vCPU-minutes and 4 s of an H100."]}}